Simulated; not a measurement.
{"formula": "Zr2Au4Zn3", "space_group": "C2/m", "property": "orbital make-up of the electronic states", "method": {"name": "r²SCAN, with Löwdin's projections of the states", "program": "our DFT code", "known_error": "In our tests on 61 crystals, our DFT code and VASP agreed within 0.05 eV on a centre and 1 point on a share nine times in ten, but another choice of orbitals often changes a share by 10 to 60% of itself, and typically moves a centre by 0.1 eV, or by 0.3 for an early metal's d and 0.7 for a metal's p."}, "notes": ["Our DFT code projects the states on free atoms' orbitals, made orthogonal by Löwdin's method, and our own script averages over energy, so counts and shares are approximate.", "A shell's centre is the mean energy of the middle 80% of its filled states, over all its element's atoms, and its marks are the means around their 10% and 90% points. Its count includes its share of the bonds, so a formally empty shell has one too.", "In our tests against measurement (in arXiv:1505.05245 and arXiv:2007.11150), r²SCAN put the d states of Zn and Cd 1.6 to 3.2 eV too high.", "Energies are from the Fermi level, and states are counted down to −12 eV, or −17 for Zr 4d and Zn 3d. A shell may have gaps between its marks, so its centre is a mean and needn't be a level. Weight in a distant band can pull a mark far out, and the centre too.", "Densities of states are of both spins, and are converged to about 5%, except beside narrow peaks and in dips. Those at the Fermi level are averaged over about 0.1 eV, so beside a steep edge they take in its tail.", "The rest of the states lies in shells that aren't named, such as most elements' outer s, or in no orbital, as between the atoms. Most metals' empty p shells aren't projected on, so their neighbours' counts and shares take in part of that weight.", "These states are calculated without spin–orbit coupling, which would split Au 5d."], "structure": {"cell": {"a": 8.248, "b": 4.524, "c": 8.578, "beta": 99.53}, "sites": [["Zr", "4i", 0.302, 0, 0.7558], ["Au", "4i", 0.0573, 0, 0.3565], ["Au", "4i", 0.347, 0, 0.0856], ["Zn", "2a", 0, 0, 0], ["Zn", "4i", 0.3775, 0, 0.4023]], "relaxed_in": "r²SCAN", "starting_structure": "a calculated one from the Alexandria database"}, "values": {"filled_shells": {"Zr 4d": {"electrons_per_atom": 3.4, "centre_eV": -2.58, "lower_mark_eV": -6.5, "upper_mark_eV": -0.3}, "Au 5d": {"electrons_per_atom": 9.6, "centre_eV": -5.16, "lower_mark_eV": -6.6, "upper_mark_eV": -3.7}, "Zn 3d": {"electrons_per_atom": 10.0, "centre_eV": -7.64, "lower_mark_eV": -8.1, "upper_mark_eV": -6.8}}, "states_at_the_fermi_level_per_eV_per_atom": 0.41, "mean_states_per_eV_per_atom_in_ranges_from_the_fermi_level": {"−1.5 to 0 eV": 0.46, "−0.3 to 0 eV": 0.48, "0 to 0.3 eV": 0.36, "0 to 1.5 eV": 0.44}, "shares_at_the_fermi_level_percent": {"Zr 4d": 56, "Au 5d": 9, "Zn 3d": 1, "the rest": 34}, "states_at_the_fermi_level_per_eV_per_atom_of_its_element": {"Zr 4d": 1.03, "Au 5d": 0.086, "Zn 3d": 0.007}}, "ground_state": {"method": "r²SCAN", "program": "our DFT code", "energy_above_hull_meV_per_atom": 57, "magnetic_order": "none"}, "notes_on_the_results": {"notes": ["Within 1.5 eV of the Fermi level the density of states, per eV and atom and averaged over about 0.1 eV, is highest (0.94) at the upper end of that range. Within 1.5 eV of the Fermi level it is lowest (0.28) at +0.55 eV."]}, "run_times": {"this_property": ["Our DFT code, r²SCAN single point with density of states (9 atoms, 405 k-points, 2,312-point k-mesh for the density of states): 41 s on 16 vCPUs (AMD EPYC)."]}}